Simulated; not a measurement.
{"material": "A free film of tetragonal (P4₂/nmc) ZrO2 with (110) faces, 8 layers of cations thick, at its crystal's own lattice, bare", "series": ["A free film of tetragonal (P4₂/nmc) ZrO2 with (110) faces, at its crystal's own lattice, bare. What changes is the thickness.", "A free film of a compound in the phase tetragonal (P4₂/nmc) with (110) faces, 8 layers of cations thick, at its crystal's own lattice, bare. What changes is the compound.", "A free film of ZrO2 with faces that come from the fluorite cube's {100}, 8 layers of cations thick, at its crystal's own lattice, bare. What changes is the phase and its face.", "A free film of tetragonal (P4₂/nmc) ZrO2 with (110) faces, 8 layers of cations thick, bare. What changes is the strain.", "A free film of tetragonal (P4₂/nmc) ZrO2 with (110) faces, 8 layers of cations thick, at its crystal's own lattice, with both faces ended alike. What changes is the ending."], "method": "Plane-wave PAW DFT in VASP 6.6.1, with static nuclei and a 600 eV cutoff, on a neutral periodic film of Zr16O32 with 14 Å of vacuum and a dipole correction. It was cut from the crystal's r²SCAN+rVV10 structure (indexed on a cell of 3.595, 3.595 and 5.204 Å at 90.0°, 90.0° and 90.0°), with a face of 5.084 × 5.204 Å at 90.0°. Energies are on a 2×2 k-mesh that is shifted off Γ. Levels are on a 2×2 one with Γ, which can miss a band's edge, and so are HSE06's energies, as differences from r²SCAN+rVV10's. One-shot HSE06 is HSE06's energy and levels on r²SCAN+rVV10's orbitals, without self-consistency. There is no vibrational energy, substrate or electrode. The learned potential PET-MAD, with an electrostatic term of ours, relaxed 150 arrangements of a face on 1 cut between the layers of cations, with the inside held, and then 24 whole films. It also relaxed 17 starts made from the forms that like films take at another thickness or strain, in a smaller cell or in a like compound. With steps from PET-MAD, r²SCAN+rVV10 relaxed 5 structures, and this is the lowest that keeps the phase. The others ended +0.01, -0.91, -0.93 and -1.57 eV from it. No larger cell was searched, and no other phase unless this film or a like one fell into it. Every atom was free, with no symmetry. The other functionals' values are single points on that structure and on its crystal's. By our own marks, a film keeps its phase if at most a twentieth of its middle layers' bonds break, as few are new, and as vectors they lie within 0.3 Å of the crystal's on average, and keep 40% of the differences between their lengths. A bond that moves by over 1.2 Å counts as broken.", "known_errors": ["r²SCAN+rVV10's bare surface energies, as means over Wulff shapes, against 17 measured on oxides, nearly all by calorimetry on powders: 28% off on average (our mark is 25%), and 7 are too large in size; the changes between them are 79% off (mark 50%), and 37 of 49 go the right way. This missed our marks. The measurements disagree too: monoclinic ZrO2 has 3.45 J/m² by its heat of solution (Radha et al., 2009), and 1.93 by that of adsorbing water (Drazin and Castro, 2015).", "r²SCAN+rVV10's shifts of the outer atoms, against 18 from diffraction on TiO2, Al2O3, MgO and ZnO: 64% off on average (our mark is 40%), and 12 are too large in size; 16 of 18 have the right sign. This missed our marks.", "The crystals' ionisation energies in HSE06, one-shot or self-consistent, against 9 from photoemission on oxides and GaN: 7% off on average (our mark is 10%), and 3 are too large in size; the changes between them are 71% off (mark 50%), and 24 of 27 go the right way. This missed our marks.", "A search with twice the effort, from another seed, found a lower form, by over 0.02 J/m², in 0 of 40 bare films that keep their phase. The largest gain was 0.00 J/m², or 0% of their mean surface energy.", "The records give the forms so found, but a film with no such start may have missed as much.", "In PBEsol, Quantum ESPRESSO's energies for each area differ from VASP's by 1.1% on average, in 82 of our bare films.", "On average over the 319 of our bare ZrO2 films that had both, one-shot HSE06 differs from self-consistent HSE06 by 0.2% in the energy for each area, +0.05 eV (+0.6%) in the ionisation energy and +0.12 eV (+2.4%) in the gap."], "doubts": ["Some of these results are doubtful; see the notes after them."], "thickness_at_the_crystal's_density_nm": 2.03, "r²SCAN+rVV10_phase": "Of the 80 bonds that its middle has as cut, it has broken 0, and it has made 0 new. As vectors they lie 0.17 Å from the crystal's, and have 79% of the differences between their lengths. The coordination there is 6.6. So it keeps its phase. It is only metastable, as another film that was found lies 1.57 eV a cell (98 meV per cation) lower in r²SCAN+rVV10, at the same lattice. Of the 80 bonds that that one's middle has as cut, it has broken 10, and it has made 0 new. As vectors they lie 0.72 Å from the crystal's, and have -21% of the differences between their lengths. The coordination there is 6.5. So it has left its phase, as it was cut. Of the compound's crystals that we calculated, each turned and strained to fit, the nearest to its middle is monoclinic (P2₁/c), with the atoms a root-mean-square 0.20 Å off, and the next is non-polar orthorhombic (Pbcn), at 0.29 Å. That is no close fit.", "energies": {"about": "The film's energy over that of its crystal, for the area of its two faces, so it's their mean.", "surface_energy_J_per_m2": {"r²SCAN+rVV10": 2.04, "r²SCAN": 1.773, "PBEsol": 1.739, "LDA": 2.081, "one-shot HSE06": 1.691, "HSE06": 1.691, "spread_as_percent_of_the_main_value": 19}, "the_compound's_usual_phase": "monoclinic (P2₁/c)", "the_film's_energy_over_that_phase's_crystal_meV_per_cation": {"r²SCAN+rVV10": 482.0, "r²SCAN": 445.8, "PBEsol": 437.7, "LDA": 484.2, "one-shot HSE06": 445.7, "HSE06": 444.4}, "its_own_crystal's_part_of_that_meV_per_cation": {"r²SCAN+rVV10": 60.9, "r²SCAN": 79.8, "PBEsol": 78.7, "LDA": 54.7, "one-shot HSE06": 96.6, "HSE06": 95.3}}, "r²SCAN+rVV10_stress": {"about": "The film's stress beyond its crystal's, as the mean of its two faces. It's positive where a face would shrink, and x is along the cell's first axis.", "surface_stress_N_per_m": {"xx": 4.23, "yy": 8.29, "xy": 0.05}}, "levels_eV": {"the_top's_vacuum_over_the_bottom's": {"r²SCAN+rVV10": -0.02, "r²SCAN": -0.02, "PBEsol": -0.02, "LDA": -0.01, "HSE06": -0.01}, "about_the_edges": "Against the vacuum beside each face. The film's own edges are its last filled and first empty levels, wherever in the film they lie. The crystal's edges are those of the bulk, placed by the mean potential at the middle layers' cations, so they leave out surface states and confinement.", "the_film's_own_edges": {"r²SCAN+rVV10": {"top": {"ionisation_energy": 7.43, "electron_affinity": 3.75}, "bottom": {"ionisation_energy": 7.45, "electron_affinity": 3.77}, "gap": 3.68}, "one-shot HSE06": {"top": {"ionisation_energy": 8.2, "electron_affinity": 3.3}, "bottom": {"ionisation_energy": 8.21, "electron_affinity": 3.32}, "gap": 4.9}, "HSE06": {"top": {"ionisation_energy": 8.15, "electron_affinity": 3.38}, "bottom": {"ionisation_energy": 8.17, "electron_affinity": 3.4}, "gap": 4.77}}, "the_crystal's_edges": {"r²SCAN+rVV10": {"top": {"ionisation_energy": 8.12, "electron_affinity": 3.54}, "bottom": {"ionisation_energy": 8.14, "electron_affinity": 3.56}, "gap": 4.58}, "one-shot HSE06": {"top": {"ionisation_energy": 8.85, "electron_affinity": 3.05}, "bottom": {"ionisation_energy": 8.86, "electron_affinity": 3.07}, "gap": 5.79}, "HSE06": {"top": {"ionisation_energy": 8.87, "electron_affinity": 3.17}, "bottom": {"ionisation_energy": 8.89, "electron_affinity": 3.19}, "gap": 5.7}}}, "r²SCAN+rVV10_structure": {"about": "Coordinations are Hoppe's effective ones, with their weighted bond lengths. An anion's charge is Bader's, with its hydrogens'. A face's anions are those down to 1.2 Å under its outer layer of cations.", "space_group_within_0.05_A": "P2", "its_cut_leaves_two_like_faces": true, "the_crystal": {"coordination": 6.7, "bond_A": 2.156, "bader_charge_e": 2.69, "anions": ["8 O on 4 cations at 2.23 Å, -1.34 e"]}, "layers_of_cations_from_the_top": {"coordination": [4.8, 6.2, 6.6, 6.6, 6.6, 6.6, 6.2, 4.8], "bond_A": [2.076, 2.152, 2.166, 2.157, 2.157, 2.166, 2.152, 2.077], "bader_charge_e": [2.61, 2.68, 2.68, 2.68, 2.68, 2.68, 2.68, 2.61]}, "spacings_between_them_A": [2.616, 2.577, 2.558, 2.553, 2.557, 2.577, 2.614], "their_changes_from_the_crystal's_percent": [2.9, 1.4, 0.6, 0.4, 0.6, 1.4, 2.9], "each_face's_anions_and_any_foreign_ones_inside": {"top": ["2 O on 2 cations at 2.04 Å, -1.27 e", "2 O on 4 cations at 2.26 Å, -1.35 e"], "bottom": ["2 O on 2 cations at 2.04 Å, -1.26 e", "2 O on 4 cations at 2.26 Å, -1.35 e"]}, "cell_A": [[5.084, 0.0, 0.0], [0.0, 5.204, 0.0], [0.0, 0.0, 33.9]], "fractional_positions": {"O": "0.2500 0.7515 0.7938; 0.7489 0.2489 0.7938; 0.7466 0.7510 0.7388; 0.2459 0.2561 0.7386; 0.2439 0.7570 0.7182; 0.7457 0.2533 0.7181; 0.7589 0.7774 0.6583; 0.2431 0.2246 0.6582; 0.2464 0.7219 0.6444; 0.7573 0.2796 0.6442; 0.7585 0.7079 0.5791; 0.2447 0.2919 0.5790; 0.2462 0.8008 0.5718; 0.7573 0.1985 0.5716; 0.2515 0.6908 0.5001; 0.7514 0.7967 0.5000; 0.2514 0.2027 0.5000; 0.7515 0.3088 0.4999; 0.2565 0.8004 0.4283; 0.7454 0.1986 0.4283; 0.2578 0.2914 0.4209; 0.7439 0.7077 0.4209; 0.2558 0.7207 0.3557; 0.7455 0.2780 0.3557; 0.2588 0.2234 0.3418; 0.7428 0.7757 0.3418; 0.2543 0.7541 0.2819; 0.7512 0.2485 0.2818; 0.2527 0.2541 0.2614; 0.7521 0.7476 0.2613; 0.2510 0.7514 0.2063; 0.7519 0.2483 0.2062", "Zr": "0.5013 0.4985 0.7665; 0.0015 0.9985 0.7660; 0.4997 0.9997 0.6902; 0.0003 0.4997 0.6880; 0.0011 0.0003 0.6133; 0.5008 0.5006 0.6129; 0.0011 0.4998 0.5387; 0.5012 0.9998 0.5366; 0.0010 0.9998 0.4634; 0.5009 0.4996 0.4613; 0.0006 0.4993 0.3871; 0.5008 0.9994 0.3867; 0.5007 0.4994 0.3120; 0.0009 0.9995 0.3098; 0.5009 0.9994 0.2341; 0.0007 0.4991 0.2334"}}, "notes_on_the_results": {"doubts": ["Any faces with which it leaves its phase are passed over, so its faces needn't be those that it has at other thicknesses.", "No barrier towards the lower film was calculated, so this one may only rest on a shoulder on the way there."]}, "run_times": ["a crystal's r²SCAN+rVV10 relaxation in VASP, with steps from PET-MAD, 10 runs (12 to 24 atoms): 274 to 1,537 s each on 16 vCPUs (AMD EPYC, Intel Xeon).", "a search of the faces with the learned potential PET-MAD, 2 runs (48 atoms): 301 to 532 s each on 16 vCPUs (AMD EPYC, Intel Xeon).", "a film's r²SCAN+rVV10 relaxation in VASP, with steps from PET-MAD, 6 runs (48 atoms): 677 to 2,160 s each on 16 vCPUs (AMD EPYC, Intel Xeon).", "relaxations with the learned potential PET-MAD, 3 runs (48 atoms): 38 to 88 s each on 8 vCPUs (AMD EPYC, Intel Xeon).", "a film's single points in VASP, in r²SCAN+rVV10, r²SCAN, PBEsol and the LDA, with Bader's charges by critic2 (48 atoms): 765 s on 16 vCPUs (Intel Xeon).", "a film's one-shot HSE06 single point in VASP, after one in r²SCAN+rVV10 (48 atoms): 563 s on 16 vCPUs (AMD EPYC).", "a film's HSE06 single point in VASP, after one in r²SCAN+rVV10 (48 atoms): 4,609 s on 32 vCPUs (AMD EPYC).", "a crystal's single points in VASP, in r²SCAN+rVV10, r²SCAN, PBEsol and the LDA, with Bader's charges by critic2 (12 atoms): 221 s on 8 vCPUs (AMD EPYC).", "a crystal's one-shot HSE06 single point in VASP, after one in r²SCAN+rVV10, 3 runs (12 atoms): 158 to 197 s each on 8 vCPUs (AMD EPYC).", "a crystal's HSE06 single point in VASP, after one in r²SCAN+rVV10 (12 atoms): 736 s on 16 vCPUs (AMD EPYC).", "a crystal's single points in VASP, in r²SCAN+rVV10, r²SCAN, PBEsol and the LDA, with Bader's charges by critic2, 2 runs (12 atoms): 155 to 179 s each on 16 vCPUs (AMD EPYC).", "a crystal's HSE06 single point in VASP, after one in r²SCAN+rVV10, 2 runs (12 atoms): 952 to 1,148 s each on 32 vCPUs (AMD EPYC).", "a crystal's r²SCAN+rVV10 relaxation in VASP, with steps from PET-MAD, 2 runs (12 atoms): 330 to 446 s each on 8 vCPUs (Intel Xeon)."]}